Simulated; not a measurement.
{"formula": "Sc2CuIn8", "space_group": "P4/mmm", "property": "Bader charges", "method": {"name": "r²SCAN, with Bader's analysis of the density", "program": "our DFT code", "known_error": "In our tests on over 100 crystals, our DFT code's and VASP's mean charges of an element differed by 0.01 e in the median, and by about 0.3 e at most, in perchlorates, where our DFT code's match a calculation with all the electrons."}, "notes": ["Sites are numbered by element in the order of the structure's list, and are given only where an element's atoms differ by 0.05 e or more.", "A Bader charge is not an oxidation state: in a salt it's usually smaller, and in an alloy it also counts how the atoms share the space.", "Our own script averages the atoms' charges, and gives any maximum of the density on a bond between two like atoms of a non-metal or metalloid to those atoms.", "Electrons between the atoms, as in an electride, count as an atom's unless the density has a maximum there."], "structure": {"cell": {"a": 4.561, "c": 11.764}, "sites": [["Sc", "2g", 0, 0, 0.3151], ["Cu", "1a", 0, 0, 0], ["In", "2e", 0, 0.5, 0.5], ["In", "2h", 0.5, 0.5, 0.3098], ["In", "4i", 0, 0.5, 0.1281]], "relaxed_in": "r²SCAN", "starting_structure": "a calculated one from the Alexandria database"}, "values": {"mean_charges_e": {"Sc": 1.38, "Cu": -0.34, "In": -0.3}, "charges_of_unlike_sites_e": {"In1": -0.49, "In2": -0.42, "In3": -0.15}, "mean_basin_volumes_Å3": {"Sc": 13.3, "Cu": 15.7, "In": 25.3}}, "ground_state": {"method": "r²SCAN", "program": "our DFT code", "energy_above_hull_meV_per_atom": 25, "magnetic_order": "none"}, "run_times": {"this_property": ["Our DFT code, r²SCAN single point with Bader charges (11 atoms, 384 k-points): 16 s on 4 vCPUs (AMD EPYC)."]}}